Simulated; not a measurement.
{"formula": "In5Ga2", "space_group": "P4/mbm", "property": "relaxed structure and formation energy", "method": {"name": "r²SCAN", "program": "dft", "known_error": "On alloys and other crystals with few anions or none in our tests, it missed measured formation enthalpies by 0.05 eV per atom and volumes by 1.5% on average. Its competing phases and elements may have used any of our builds. Put on one zero, their energies agreed within 0.13 meV per atom in nine of ten, but about one magnetic run in fifty ended in another state."}, "notes": ["A learned potential took the relaxation's first steps, and DFT finished it. No distortion of lower symmetry was looked for, except any that an order of spins or orbitals brings, so the crystal may be unstable against one.", "The hull is built from a list of measured and predicted phases of these elements, in the same method. Most of those were relaxed by a learned potential and then loosely by DFT, which in a few left the potential's cell as it was.", "The states at the Fermi level are averaged over about 0.1 eV.", "A label such as In1 counts that element's sites, in the structure's order.", "The formation energy is relative to tetragonal In and α-Ga."], "values": {"formation_energy_eV_per_atom": 0.067, "energy_above_hull_meV_per_atom": 81, "cohesive_energy_eV_per_atom": 2.46, "band_gap_eV": 0.0, "states_at_fermi_level_per_eV_per_atom": 0.43, "unenhanced_sommerfeld_coefficient_mJ_per_K2_per_mol_of_atoms": 1.01, "density_g_per_cm3": 6.89, "volume_Å3_per_atom": 24.56, "magnetic_order": "none", "dimensions_of_bonding": 3, "is_polar": false, "nearest_neighbours_Å": {"In–Ga": 3.07}, "neighbours": {"In1": "4 Ga at 3.07 Å and 6 In (2 at 3.15 and 4 at 3.19 Å)", "In2": "4 Ga (2 at 3.08 and 2 at 3.27 Å) and 6 In at 3.15 to 3.38 Å", "Ga": "10 In (2 at 3.07, 4 at 3.08 and 4 at 3.27 Å) and 2 Ga at 3.15 Å"}, "lowest_mixture_of_other_formulas": [{"formula": "In", "space_group": "Cmce", "share_of_atoms": 0.714, "formation_energy_eV_per_atom": -0.019, "lies_below_the_elements_reference": true, "structure_is_by_analogy": true}, {"formula": "Ga", "share_of_atoms": 0.286}], "energy_above_that_mixture_meV_per_atom": 81}, "structure": {"cell": {"a": 10.451, "c": 3.148}, "sites": [["In", "2c", 0, 0.5, 0.5], ["In", "8j", 0.0691, 0.2024, 0.5], ["Ga", "4g", 0.1783, 0.6783, 0]], "relaxed_in": "r²SCAN", "before_relaxation": {"source": "a calculated one from the Open Quantum Materials Database", "space_group": "P4/mbm", "cell": {"a": 10.54, "c": 3.216}, "sites": [["In", "2c", 0, 0.5, 0.5], ["In", "8j", 0.069, 0.2033, 0.5], ["Ga", "4g", 0.1761, 0.6761, 0]]}}, "notes_on_the_results": {"notes": ["Another structure of this formula, one from Alexandria in space group P-1, lies 19 meV per atom below the crystal. That structure has a formation energy of 0.048 eV per atom and 24.9 Å³ per atom, and is listed with 7 atoms in its primitive cell. On its own mesh of k-points, that structure's gap is zero in r²SCAN.", "No lower state came from starting with parallel or opposed spins."]}, "run_times": {"relaxation_and_ground_state": ["The learned potential PET-MAD, first guess at the structure, which DFT may not use (14 atoms): 16 s on 4 vCPUs (AMD EPYC).", "r²SCAN single point, 5 runs (14 atoms): from 17 s (108 k-points, light settings) to 44 s (256 k-points) on 4 vCPUs (Intel Xeon), summing to 2.2 min.", "r²SCAN single point, 5 runs (spin-polarised, light settings): from 9 s (28 atoms, 54 k-points) to 16 s (14 atoms, 108 k-points) on 16 vCPUs, summing to 60 s.", "r²SCAN relaxation, 2 runs (14 atoms): 18 s (108 k-points, 7 steps) and 41 s (256 k-points, 10 steps) on 16 vCPUs (Intel Xeon).", "r²SCAN single point with band energies (14 atoms, 126 k-points, bands at 96 k-points): 21 s on 16 vCPUs (Intel Xeon).", "Together these used 47 vCPU-minutes."]}}